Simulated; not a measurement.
{"formula": "Na3Sm2SbTe6", "space_group": "C2/m", "property": "effective masses", "method": {"name": "r²SCAN+rVV10 without spin–orbit coupling or phonons, as the bare bands' conductivity masses, averaged over each edge's carriers at 300 K", "program": "Our DFT code and BoltzTraP2 26.3.1", "known_error": "We have no test with 4f electrons in the core, and in our tests against HSE06 with spin–orbit coupling, r²SCAN's mean masses were 8% off for the electrons of 12 semiconductors and 13% off for the holes of nine, which were mostly too light."}, "notes": ["A carrier's mass is the harmonic mean over directions.", "The distance to the next band is the least at one k-point, among the states within 0.1 eV of the edge.", "Spin–orbit coupling on its heavy atoms can change the masses markedly.", "Real 4f levels, which are left out, can lie within the gap, and then take the place of a band edge.", "Coordinates of k are in the reciprocal axes of the conventional cell.", "The remaining notes are on the crystal's structure and ground state.", "Sm is calculated as trivalent, with its 4f electrons held in the core, so their moment and levels are left out. Its PAW file is pslibrary's, regenerated with an added f projector that was set by agreement with VASP.", "Sm's empty 4f level may really lie below the conduction band, and narrow the gap.", "The gap in r²SCAN+rVV10 is typically 20 to 30% too narrow, by our tests.", "With spin–orbit coupling a gap in r²SCAN+rVV10 is usually too narrow, so it needn't be nearer the real one than the gap without.", "The ground state's values with spin–orbit coupling are our DFT code's without it, plus the changes that VASP finds in r²SCAN, since our DFT code can't add it with our PAW files that hold 4f electrons in the core."], "caution": "The crystal's structure or ground state is in some doubt; see the notes after the results.", "values": {"electron_mass_mₑ": 0.98, "electron_masses_by_direction_mₑ": {"at 4° from the normal to the ab plane": 0.69, "at 4° from a": 1.0, "along b": 1.6}, "electron_density_of_states_mass_mₑ": 2.2, "effective_density_of_conduction_states_at_300_K_per_cm3": 8.2e+19, "conduction_bottom_at": "zone-boundary point k = (0, 1, 0)", "distance_to_the_next_conduction_band_eV": 0.05, "hole_mass_mₑ": 1.0, "hole_masses_by_direction_mₑ": {"at 9° from a": 0.65, "along b": 1.0, "at 9° from the normal to the ab plane": 2.9}, "hole_density_of_states_mass_mₑ": 3.5, "effective_density_of_valence_states_at_300_K_per_cm3": 1.6e+20, "valence_top_at": "near k = (0.18, 0.29, 0.12)", "distance_to_the_next_valence_band_eV": 0.08}, "structure": {"cell": {"a": 7.714, "b": 13.358, "c": 7.842, "beta": 109.11}, "sites": [["Na", "2a", 0, 0, 0], ["Na", "4g", 0, 0.335, 0], ["Sm", "4h", 0, 0.1668, 0.5], ["Sb", "2d", 0, 0.5, 0.5], ["Te", "4i", 0.2513, 0, 0.7359], ["Te", "8j", 0.2427, 0.3365, 0.7378]], "relaxed_in": "r²SCAN+rVV10", "starting_structure": "a calculated one from the Alexandria database"}, "ground_state": {"method": "r²SCAN+rVV10", "program": "our DFT code", "energy_above_hull_meV_per_atom": 6, "magnetic_order_without_4f_moments": "none"}, "notes_on_the_results": {"notes": ["The remaining notes are on the crystal's structure and ground state.", "The ground state's band edges weren't searched for again with spin–orbit coupling, so its gap with that may be too wide."]}, "run_times": {"this_property": ["Our DFT code, r²SCAN+rVV10 single point with band energies, 6 runs (12 atoms, 3×3×3 k-mesh): from 12 s (bands at 46 k-points) to 41 s (bands at 320 k-points) on 16 vCPUs (Intel Xeon), summing to 2.7 min.", "Our DFT code, r²SCAN+rVV10 single point with band energies (12 atoms, 3×3×3 k-mesh, bands at 1 k-point): 16 s on 4 vCPUs (Intel Xeon).", "BoltzTraP2, band interpolation and Boltzmann transport (12 atoms, 8 bands, 622 irreducible k-points): 24 s on 4 vCPUs (Intel Xeon).", "Together these used 46 vCPU-minutes."]}}